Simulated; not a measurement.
{"subject": "wurtzite CdSe with I on 1.39% of the Se sites (2.4×10²⁰ cm⁻³)", "series": ["Dopants on 1.39% of the Se sites of wurtzite CdSe (2.4×10²⁰ cm⁻³)", "I on Se in wurtzite CdSe"], "host": {"name": "wurtzite CdSe", "space_group": "P6_3mc", "conventional_vectors_ang": {"a": [2.158, 3.738, 0.0], "b": [2.158, -3.738, 0.0], "c": [0.0, 0.0, -7.043]}, "about": "Its lattice was relaxed beforehand in our DFT code, with r²SCAN+rVV10.", "conduction_edge_at": "Γ", "valence_edge_at": "Γ"}, "cell": {"about": "One neutral dopant in a periodic cell with the undoped lattice, so the dopants form an ordered array, all of them substitutional, with no pairs, clusters or compensating defects. It doesn't show whether so much can be dissolved, or how much of it would be active in a real sample. In particular, one neutral dopant can't form a negative DX centre by taking another's electron.", "formula": "Cd72Se71I", "nearest_dopants_apart_ang": 15.0, "vectors_ang": [[0.0, 14.952, 0.0], [-12.949, 7.476, 0.0], [0.0, 0.0, 21.129]]}, "structure": {"method": "r²SCAN in VASP 6.6.1 (our patched build), on a k-mesh of 3×3×3, through Γ, with our own optimiser. PBEsol first relaxed 6 starts with no symmetry in a cell of 72 atoms: the dopant on its site, with its neighbours moved out or in, with a bond broken in either of two ways, and shaken. r²SCAN then relaxed the lowest few there, each with the symmetry that it nearly had, and the best once more with no symmetry and a bond stretched. The lowest, and up to three others that might be lower at this concentration, were then relaxed in this cell. A form with less symmetry is taken only if it's lower by about 0.03 eV. In r²SCAN, a dopant whose valence differs from the replaced atom's began with a moment, and unless one is given lost it, or was lower without it. A hybrid's own relaxation, which wasn't run, might trap a carrier that this leaves free.", "site": "Se site, beside 4 Cd", "point_group": "3m", "keeps_the_site's_symmetry": true, "dopant's_move_ang": 0.02, "bonds_ang": ["Cd 2.996", "Cd 2.996", "Cd 2.996", "Cd 3.027"], "the_replaced_atom's_bonds_ang": ["Cd 2.641", "Cd 2.641", "Cd 2.641", "Cd 2.646"], "atoms_near_the_dopant_ang": ["I 0.000 0.000 0.000", "Cd 0.000 2.820 1.012", "Cd -2.442 -1.410 1.012", "Cd 2.442 -1.410 1.012", "Cd 0.000 0.000 -3.027"]}, "lattice_strain": {"method": "r²SCAN in VASP 6.6.1 (our patched build): the doped cell's stress, less the undoped cell's and corrected for the plane waves' cutoff and the forces left on its atoms, over the host's stiffness. This is the strain that would free the cell, to first order, averaged over the dopant's orientations. It includes the free carriers' own effect. The bands below are at the undoped lattice, and the gap's further change is the undoped host's under this strain, in r²SCAN.", "known_error": "Against measured lattices, for 17 dopants in Si, Ge, diamond, GaAs, GaSb and two oxides, the median error in the strain over the dopants' density was 0.25 Å³, or 9%, with every sign right, which passed our check. In those oxides, Nb's in SrTiO₃ was 1% too large, and Sn's in In₂O₃ 37% too small. It has no layered host.", "mean_linear_strain_percent": 0.209, "by_axis_percent": {"across c": 0.183, "along c": 0.263}, "linear_strain_over_the_dopants'_density_ang3": 8.57, "gap's_further_change_eV": -0.016}, "bands": {"method": "Each method is a self-consistent run in VASP 6.6.1 (our patched build) on the structure above, with a Gaussian smearing of 0.08 eV and no spin–orbit coupling. Our own script unfolds its orbitals by projecting them on the host's Bloch states. A doped cell's band edge is where most of the weight of the host's edge state has gone, so the dopant's own states may lie in the gap beyond it. Where the dopant splits degenerate states, an edge or valley is the mean of those that fold onto one k-point of the cell. Changes are from the same cell with no dopant, and an edge's own shift is against the mean potential at the cores of the host's atoms beyond the dopant's neighbours. A share on an atom is that of the weight within all the atoms' spheres. Carriers count as free where over half of their orbital (or 35%, if that gives a whole number of them) lies on the host's few states nearest the edge, or nearly all on its nearest dozen, and the edge itself holds some. Two filled orbitals that share one such state evenly count as one. The plane waves reach 330 eV, with the PAW files Cd_GW, I_GW and Se_GW. The undoped host's Fermi surface for that many carriers comes from fine k-meshes of its primitive cell, in the same method, at 0 K, and gives the rigid bands' values. The unfolded band's shift and slope at one pair of k-points then give the values with the dopant, and those with the same carriers in a uniform background in its place. Those points lie away from the array's Bragg planes, on HSE06's surface for the nearest of 0.5, 1, 2 or 3 carriers in the cell. An ordered array also slows an orbital just by mixing in the host's states that it folds nearby, as a random alloy wouldn't. So the slope is divided by that which the same mixture of up to 14 of the nearest would have in the rigid bands. The Fermi level and the edges keep the array's repulsion between those states, except among nearly level ones, whose mean is taken. The optical mass is ne²/ε₀ωp², with ωp unscreened, so a measured plasma edge lies lower by about √ε∞. It has no enhancement by phonons. None of these functionals has the carriers' dynamical screening, which narrows a real doped crystal's gap, and only the hybrid has part of their exchange. The absorption edge is the lowest vertical transition that the carriers don't block, whether or not it's allowed, with no excitons or band tails. The band that holds no carriers is taken to shift as its edge does. The array folds host states near the conduction edge onto each other, and the dopant's self-consistent potential mixes them. The scattering potential is the root-mean-square matrix element between those that first become nearly level, about 0.56 eV from the edge and 0.30 Å⁻¹ apart, times the cell's volume. Where a second band is nearly level at the same wavevector, the mean includes the element with it too, which may be zero by symmetry. In the Born approximation the rate of scattering between them goes as its square. It isn't a mobility, and says nothing of scattering between other states. It's left out where the dopant mixes them strongly with further levels.", "known_error": "The masses missed our check against measured plasma energies: for 10 pairs of host and dopant, HSE06's median error was 32%, and the meta-GGAs' 19 to 34%. In HSE06, Mo in In₂O₃ got no mass, and counts as a miss. P in Ge was within 1%, Sn in In₂O₃ about 10% too light, C in GaAs 45% too heavy, and Nb in SrTiO₃ 65% too light. Two labs' masses for Al in ZnO themselves differ by a factor of 1.8. The rise of the absorption edge, or of the Fermi level over the valence edge, missed our check: for 10 donors in oxides and GaN, HSE06's was always above the measured one, by a median of 0.24 eV, or 82%, and the meta-GGAs' by 0.23 to 0.29 eV. It had the right order in 39 of the 41 pairs of one lab's samples that differ by over 0.05 eV. The gap's narrowing by carriers missed our check: for Si in β-Ga₂O₃ and Zn in GaAs, HSE06 gave only about 12% of that inferred from measurements, and the meta-GGAs about 5%. In our tests on F in ZnO and Al in Si, a cutoff of 620 eV with finer grids moved the meta-GGAs' change of gap, Fermi level and mass by at most 1%. For Al in 54 atoms of Si, a finer k-mesh moved HSE06's by 3%, 1% and under 1%. The array's shape matters. For 147 dopants in two shapes of cell, scaled to one concentration, r²SCAN's change of gap differed by a median of 0.012 eV (28% of it), and for one in ten by over 0.04 eV, or more than its own size. Between two shapes of cell, for 120 donors and acceptors in r²SCAN, the dopant's effect on the Fermi level differed by a median of 0.006 eV (2% of its depth), and for one in ten by over 0.04 eV (9%). Its effect on the mass differed by under 4% of the mass for nine in ten.", "r²SCAN, a meta-GGA": {"k_mesh": "3×3×3, through Γ", "spin": "It was run without spin.", "outcome": "Each dopant gives 1 free electron to the host's conduction band, or 2.4×10²⁰ cm⁻³.", "undoped_gap_eV": 1.12, "gap_change_eV": 0.005, "conduction_edge": {"shift_eV": -0.013, "weight_kept_percent": 100, "on_the_dopant_percent": 0.4}, "valence_edge": {"shift_eV": -0.018, "weight_kept_percent": 99, "on_the_dopant_percent": 0.2}, "free_electrons": {"with_the_dopant": {"fermi_level_above_the_conduction_edge_eV": 0.808, "fermi_level_above_the_valence_edge_eV": 1.933, "absorption_edge's_rise_eV": 0.903, "optical_mass_in_electron_masses": 0.261, "unscreened_plasma_energy_eV": 1.14}, "undoped_in_a_uniform_background": {"gap_change_eV": -0.007, "fermi_level_above_the_conduction_edge_eV": 0.815, "absorption_edge's_rise_eV": 0.898, "optical_mass_in_electron_masses": 0.26, "unscreened_plasma_energy_eV": 1.14}, "undoped_with_rigid_bands": {"fermi_level_above_the_conduction_edge_eV": 0.813, "absorption_edge's_rise_eV": 0.903, "optical_mass_in_electron_masses": 0.26, "optical_mass_by_axis": {"across c": 0.269, "along c": 0.242}, "unscreened_plasma_energy_eV": 1.14, "states_at_the_fermi_level_per_eV_cm3": 6.7e+20}, "rigid_bands'_change_with_spin_orbit_coupling": {"fermi_level's_depth_eV": 0.003, "optical_mass_percent": 0}}, "band_at_the_fermi_surface": {"slope_over_the_undoped_band's": 1.0, "with_only_the_seven_nearest_put_down_to_the_array": 1.0, "with_the_array's_own_slowing": 0.99, "weight_kept_percent": 99, "on_the_dopant_percent": 0.6, "mostly_in_its_shell": "p", "on_the_replaced_atom_when_undoped_percent": 0.7}, "scattering_potential_for_electrons_eV_ang3": 77.0}, "TASK, a meta-GGA made for band gaps": {"k_mesh": "3×3×3, through Γ", "spin": "It was run without spin.", "outcome": "Each dopant gives 1 free electron to the host's conduction band, or 2.4×10²⁰ cm⁻³.", "undoped_gap_eV": 2.083, "gap_change_eV": -0.01, "conduction_edge": {"shift_eV": -0.026, "weight_kept_percent": 99, "on_the_dopant_percent": 0.4}, "valence_edge": {"shift_eV": -0.016, "weight_kept_percent": 99, "on_the_dopant_percent": 0.2, "split_between": [{"shift_eV": -0.25, "weight_percent": 8}, {"shift_eV": 0.003, "weight_percent": 91}]}, "free_electrons": {"with_the_dopant": {"fermi_level_above_the_conduction_edge_eV": 0.68, "fermi_level_above_the_valence_edge_eV": 2.753, "absorption_edge's_rise_eV": 0.76, "optical_mass_in_electron_masses": 0.275, "unscreened_plasma_energy_eV": 1.11}, "undoped_in_a_uniform_background": {"gap_change_eV": -0.02, "fermi_level_above_the_conduction_edge_eV": 0.687, "absorption_edge's_rise_eV": 0.756, "optical_mass_in_electron_masses": 0.273, "unscreened_plasma_energy_eV": 1.11}, "undoped_with_rigid_bands": {"fermi_level_above_the_conduction_edge_eV": 0.683, "absorption_edge's_rise_eV": 0.773, "optical_mass_in_electron_masses": 0.274, "optical_mass_by_axis": {"across c": 0.287, "along c": 0.251}, "unscreened_plasma_energy_eV": 1.11, "states_at_the_fermi_level_per_eV_cm3": 7.1e+20}}, "band_at_the_fermi_surface": {"slope_over_the_undoped_band's": 1.0, "with_only_the_seven_nearest_put_down_to_the_array": 1.0, "with_the_array's_own_slowing": 0.99, "weight_kept_percent": 99, "on_the_dopant_percent": 0.5, "mostly_in_its_shell": "s", "on_the_replaced_atom_when_undoped_percent": 0.6}, "scattering_potential_for_electrons_eV_ang3": 130.0}, "LAK, a meta-GGA made for gaps and bonding": {"k_mesh": "3×3×3, through Γ", "spin": "It was run without spin.", "outcome": "Each dopant gives 1 free electron to the host's conduction band, or 2.4×10²⁰ cm⁻³.", "undoped_gap_eV": 1.469, "gap_change_eV": 0.007, "conduction_edge": {"shift_eV": -0.011, "weight_kept_percent": 100, "on_the_dopant_percent": 0.4}, "valence_edge": {"shift_eV": -0.018, "weight_kept_percent": 99, "on_the_dopant_percent": 0.2, "split_between": [{"shift_eV": -0.243, "weight_percent": 8}, {"shift_eV": 0.001, "weight_percent": 91}]}, "free_electrons": {"with_the_dopant": {"fermi_level_above_the_conduction_edge_eV": 0.735, "fermi_level_above_the_valence_edge_eV": 2.21, "absorption_edge's_rise_eV": 0.83, "optical_mass_in_electron_masses": 0.269, "unscreened_plasma_energy_eV": 1.12}, "undoped_in_a_uniform_background": {"gap_change_eV": -0.001, "fermi_level_above_the_conduction_edge_eV": 0.74, "absorption_edge's_rise_eV": 0.828, "optical_mass_in_electron_masses": 0.268, "unscreened_plasma_energy_eV": 1.12}, "undoped_with_rigid_bands": {"fermi_level_above_the_conduction_edge_eV": 0.74, "absorption_edge's_rise_eV": 0.828, "optical_mass_in_electron_masses": 0.268, "optical_mass_by_axis": {"across c": 0.277, "along c": 0.251}, "unscreened_plasma_energy_eV": 1.12, "states_at_the_fermi_level_per_eV_cm3": 6.9e+20}}, "band_at_the_fermi_surface": {"slope_over_the_undoped_band's": 0.99, "with_only_the_seven_nearest_put_down_to_the_array": 0.99, "with_the_array's_own_slowing": 0.99, "weight_kept_percent": 99, "on_the_dopant_percent": 0.6, "mostly_in_its_shell": "s", "on_the_replaced_atom_when_undoped_percent": 0.7}, "scattering_potential_for_electrons_eV_ang3": 110.0}, "no_result": {"HSE06": "It wasn't run in this cell."}, "agreement": "The methods agree on the number of free carriers. At the undoped lattice the gap changes by no more than 0.01 eV in r²SCAN, TASK and LAK. Against the rigid bands', the optical mass changes by no more than 8% in r²SCAN, TASK and LAK."}, "run_times": ["PBEsol relaxation of a doped cell in VASP, 6 runs (72 atoms): 420 to 996 s each on 16 vCPUs (AMD EPYC, Intel Xeon).", "r²SCAN relaxation of a doped cell in VASP, 3 runs (72 to 144 atoms): 2,568 to 7,250 s each on 32 vCPUs (AMD EPYC).", "r²SCAN bands of the doped cell in VASP (144 atoms): 3,544 s on 32 vCPUs (AMD EPYC).", "r²SCAN bands of the undoped cell in VASP (144 atoms): 2,716 s on 32 vCPUs (AMD EPYC).", "r²SCAN bands of the undoped cell with carriers in a uniform background in VASP (144 atoms): 4,305 s on 32 vCPUs (AMD EPYC).", "TASK bands of the doped cell in VASP (144 atoms): 4,208 s on 32 vCPUs (AMD EPYC).", "TASK bands of the undoped cell in VASP (144 atoms): 3,431 s on 32 vCPUs (Intel Xeon).", "TASK bands of the undoped cell with carriers in a uniform background in VASP (144 atoms): 4,316 s on 32 vCPUs (AMD EPYC).", "LAK bands of the doped cell in VASP (144 atoms): 2,882 s on 32 vCPUs (AMD EPYC).", "LAK bands of the undoped cell in VASP (144 atoms): 3,095 s on 32 vCPUs (AMD EPYC).", "LAK bands of the undoped cell with carriers in a uniform background in VASP (144 atoms): 4,805 s on 32 vCPUs (AMD EPYC).", "r²SCAN stress of the doped cell in VASP (144 atoms): 5,537 s on 32 vCPUs (AMD EPYC).", "r²SCAN stress of the undoped cell in VASP (144 atoms): 5,880 s on 32 vCPUs (Intel Xeon)."]}